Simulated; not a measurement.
{"step": "CH2CHCH* → CHCHCH* + H*", "face": "Co(0001)", "about": "Part of a network of reactions for the thermal atomic layer deposition of Co on itself. The slab was cut from the crystal at rev-vdW-DF2's lattice (a = 2.478, c = 4.003 Å), and is 6.0 Å thick, with its lowest 50% of atoms held. It's a magnet in rev-vdW-DF2, with up to 1.7 μB on an atom, and the learned potentials that proposed its structures take no spin. In rev-vdW-DF2's tests of this slab with Cl, CO and an adatom, a finer k-mesh than the energies' moved an energy of adsorption by up to 0.02 eV (1.2%), a wider cell (where the site was the same) by 0.01 eV (0.7%), and more held layers by 0.02 eV (0.9%), where the percentages are of those energies' mean size. r²SCAN+rVV10 makes the clean slab a stronger magnet than rev-vdW-DF2 does (1.80 μB an atom against 1.67), and can stand apart on it: counted from CH₄ and H₂, it puts a C atom 0.67 eV higher, against at most 0.13 on the pure metals without spin.", "method": "Plane-wave PAW DFT in our DFT code. rev-vdW-DF2 made the structures and vibrations, from starts that learned potentials proposed, and r²SCAN+rVV10, optB88-vdW and RPBE are single points on those structures. optB88-vdW is close kin to rev-vdW-DF2, so their agreement shows little, and RPBE has no dispersion, so it binds large fragments too weakly. A star marks what is adsorbed. Each fragment is alone in its cell on a clean face, where a film that grows is crowded and rough. Energies are electronic, with no zero-point energy unless they say so. The slab is Co64, with its lowest 32 atoms held, in a cell of 0.85 nm² by 22.5 Å, with a dipole correction. Its k-mesh is 2×2 shifted for structures and 3×3 shifted for energies, which are extrapolated from a Gaussian smearing of 0.2 eV. Each energy had a search for lower electronic states. rev-vdW-DF2's also tested for a magnet, and the other methods have spin only where it found one. Wavenumbers are with the slab held still, so by the reduced mass the stretch of a bond to one of its atoms is too low, by up to about half where that atom is much the lighter. Reactants and products are each at their lowest found, and apart, from runs that aren't among those timed here. Atoms count as bonded within 1.22 times the sum of their covalent radii plus 0.1 Å, and hollows of different stacking aren't told apart.", "search": "The learned potential PET-MAD began 18 scans and 40 guesses with the bonds half made, and refined the lowest, which it also tried at 24 other places. Another learned potential climbed from 32 copies of the lowest tops. DFT tried 2 of the lowest paths, and a lower one may exist. Moves between sites and conformers are taken to be faster than the step. One calculator jumped between all these structures, which is the likely cause of any warning on its trajectory's energy.", "known_errors": ["Against 15 barriers of small molecules on Ru, Rh, Ir and NiAl, derived from measurements (three are those of functionals that match molecular beams, one of them RPBE), the mean absolute error was 0.41 eV (46% of the mean size) in rev-vdW-DF2, 0.50 (55%) in r²SCAN+rVV10, 0.35 (39%) in optB88-vdW and 0.16 (18%) in RPBE. On average rev-vdW-DF2 put the 7 from the gas 0.56 eV (77%) too low, the 5 splittings on the surface 0.29 eV (31%) too low and the 3 recombinations 0.28 eV (22%) too high. In rev-vdW-DF2, 29 differences between them of over 0.2 eV (0.87 on average) were 58% off, and 86% had the right sign. So rev-vdW-DF2 missed our pass mark (0.2 eV and 25%, with differences under 50% off and 85% right in sign). RPBE met it. Trends between faces are barely tested. No measured case had a halogen, a precursor or a large ligand, or was on Mo or a silicide.", "A random 162 steps were searched again on PET-MAD alone, about three times as hard and from another seed. In rev-vdW-DF2 its top was over 0.1 eV lower (about 14% of a typical barrier) in 24, and that much higher in 11. Only 10 of the lower ones were converged saddles that lead to the products, and those were at most 0.5 eV lower.", "As a test of the program alone, VASP made r²SCAN+rVV10 single points on the same structures for 1099 steps of smaller fragments without spin. Its barriers differed from our DFT code's by a mean 0.004 eV (0.6% of their mean size), and by at most 0.03."], "outcome": "The top is a saddle that was converged on DFT's forces, with a negative curvature along its mode. DFT relaxations from its two sides gave the structures before and after it. Those could stop at 0.05 eV/Å, so either may be a shelf and no true minimum.", "top_above_the_reactants_eV": {"rev-vdW-DF2": 0.41, "r²SCAN+rVV10": 0.61, "optB88-vdW": 0.44, "RPBE": 0.51, "range": "0.20 eV, 41% of their mean size (0.20 eV without RPBE)"}, "reaction_energy_eV": {"rev-vdW-DF2": -0.1, "r²SCAN+rVV10": 0.04, "optB88-vdW": -0.07, "RPBE": 0.01, "range": "0.14 eV, of values near zero (0.14 eV without RPBE)", "signs": "differ"}, "rates": {"about": "By transition-state theory, at kT/h over the highest in free energy of the top and the two sides, with no tunnelling, diffusion or count of equivalent paths. Where two fragments meet, a constant is per site, and is to be multiplied by both coverages. The adsorbate's atoms vibrate harmonically on a rigid slab, with imaginary modes and those under 50 cm⁻¹ raised to that, which understates the entropy of what is loosely bound.", "°C": [200, 300, 400], "forward": {"rev-vdW-DF2_zero_point_change_to_the_top_eV": -0.13, "rev-vdW-DF2_prefactor_over_the_top_at_300_°C_per_s": "1.0e+13", "log10_rate_constant_per_s": {"rev-vdW-DF2": [10.0, 10.6, 11.0], "r²SCAN+rVV10": [7.8, 8.8, 9.5], "optB88-vdW": [9.6, 10.3, 10.7], "RPBE": [8.9, 9.7, 10.3], "range": [2.2, 1.8, 1.5], "range_without_RPBE": [2.2, 1.8, 1.5]}}, "backward": {"rev-vdW-DF2_zero_point_change_to_the_top_eV": -0.02, "rev-vdW-DF2_prefactor_over_the_top_at_300_°C_per_s": "1.3e+13", "log10_rate_constant_per_s": {"rev-vdW-DF2": [7.9, 8.9, 9.5], "r²SCAN+rVV10": [7.1, 8.2, 9.0], "optB88-vdW": [7.7, 8.7, 9.4], "RPBE": [7.9, 8.8, 9.5], "range": [0.8, 0.7, 0.5], "range_without_RPBE": [0.8, 0.7, 0.5]}}}, "in_rev-vdW-DF2": {"apart": {"CH2CHCH*": "C to 3 Co (×2); C to 1 Co; H to 1 Co", "CHCHCH*": "C to 3 Co (×2); C to 1 Co", "H*": "H to 3 Co"}, "along_the_path": {"before": {"eV_against_the_top_on_the_structures_mesh": -0.41, "parting_C5–H7_Å": 1.14, "bonded": "C to 3 Co (×2); C to 1 Co"}, "top": {"eV_against_the_top_on_the_structures_mesh": 0.0, "parting_C5–H7_Å": 1.65, "bonded": "C to 3 Co (×2); C to 1 Co; H to 1 Co"}, "after": {"eV_against_the_top_on_the_structures_mesh": -0.48, "parting_C5–H7_Å": 2.74, "bonded": "C to 3 Co (×2); C to 1 Co; H to 3 Co"}}, "at_the_top": {"bonds_to_the_slab_Å": {"C1–Co(s)": [1.93, 2.06, 2.09], "C3–Co(s)": [2.06], "C5–Co(s)": [1.91, 2.12, 2.19], "H7–Co(s)": [1.52]}, "own_bonds_Å": {"C1–H2": 1.12, "C1–C3": 1.43, "C3–H4": 1.1, "C3–C5": 1.44, "C5–H6": 1.11}, "bader_charge_e": -0.81, "bader_charges_e": {"C1": -0.43, "H2": 0.03, "C3": -0.08, "H4": 0.05, "C5": -0.36, "H6": 0.04, "H7": -0.06}, "work_function_eV": {"clean": 5.21, "with_it": 4.56}, "d_band_centre_of_the_bonded_atoms_when_clean_eV": -1.39, "moment_of_the_cell_μB": {"clean": 106.89, "with_it": 104.74}, "largest_move_of_a_slab_atom_Å": 0.11, "wavenumbers_cm-1": "811i 182 232 260 338 406 458 466 599 691 802 883 987 1050 1156 1219 1330 1822 2733 2847 3005", "structure_Å": "C1 0.00 0.00 1.44; H2 -0.13 0.97 1.99; C3 0.92 -0.89 2.07; H4 1.51 -0.56 2.94; C5 1.16 -2.19 1.51; H6 1.86 -2.82 2.11; H7 -0.23 -3.08 1.52; Co(s) -1.15 -0.66 0.04; Co(s) 1.45 -0.65 0.09; Co(s) 0.15 1.49 0.03; Co(s) 0.12 -2.87 0.06; Co(s) 2.64 -2.82 0.02"}}, "run_times": ["a search for a fragment's poses with the learned potential PET-MAD (71 atoms): 398 s on 16 vCPUs (AMD EPYC).", "a search for a step's saddles with the learned potential PET-MAD (71 atoms): 676 s on 16 vCPUs (AMD EPYC).", "rev-vdW-DF2 search for a saddle and its ends in our DFT code, with the learned potential PET-MAD choosing the steps (71 atoms): 1,906 s on 16 vCPUs (Intel Xeon).", "rev-vdW-DF2 relaxation of a slab in our DFT code (64 atoms): 82 s on 16 vCPUs (Intel Xeon).", "rev-vdW-DF2 single point on a slab in our DFT code, with a search for lower electronic states, 3 runs (64 to 71 atoms): 127 to 294 s each on 16 vCPUs (AMD EPYC, Intel Xeon).", "r²SCAN+rVV10 single point on a slab in our DFT code, with a search for lower electronic states, 2 runs (64 to 71 atoms): 241 to 638 s each on 16 vCPUs (AMD EPYC, Intel Xeon).", "optB88-vdW single point on a slab in our DFT code, with a search for lower electronic states, 2 runs (64 to 71 atoms): 277 to 514 s each on 16 vCPUs (Intel Xeon).", "RPBE single point on a slab in our DFT code, with a search for lower electronic states, 2 runs (64 to 71 atoms): 124 to 214 s each on 16 vCPUs (AMD EPYC, Intel Xeon).", "searches for saddles and their ends with a learned potential, and not DFT (71 atoms): 14 s on one shared H100.", "rev-vdW-DF2 force constants of an adsorbate by finite differences in our DFT code, 2 runs (71 atoms): 425 to 669 s each on 16 vCPUs (Intel Xeon)."]}